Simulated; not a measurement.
{"formula": "SrCaNiWO6", "space_group": "Pc", "property": "refractive index and optical absorption", "method": {"name": "r²SCAN+U by independent particles, moved to HSE06's gap, without excitons, local fields, phonons or spin–orbit coupling", "program": "dft", "known_error": "We have no test on magnets, and in our tests on 54 other crystals with direct gaps over 1.2 eV, it missed the refractive index measured below the gap by 3% on average."}, "notes": ["In a magnet one shift for all transitions is crude, and those within an ion's own shell, which colour many such crystals, are missing. If p, d or f levels of W form a band edge, spin–orbit coupling mixes them, which can brighten a weak or forbidden transition, though not one that parity forbids.", "Spin–orbit coupling, which is left out, narrows the band gap by an estimated 0.13 eV, and may move the onsets by as much.", "The onsets share the error of HSE06's gap. In our tests on 44 magnetic insulators of 3d metals, HSE06 missed the measured gap, mostly an edge of absorption, by 0.7 eV on average, and was usually too wide.", "The remaining notes are on the crystal's structure and ground state.", "In our tests on oxides of divalent Mn or Ni, the gap in r²SCAN with a U was mostly too narrow, by up to 1.8 eV.", "With spin–orbit coupling a gap in r²SCAN+U is usually too narrow, so it needn't be nearer the real one than the gap without.", "r²SCAN+U can choose the wrong magnetic order, or give one to a crystal that really has none."], "caution": "The crystal's structure or ground state is in some doubt; see the notes after the results.", "structure": {"cell": {"a": 5.502, "b": 5.567, "c": 9.533, "beta": 125.19}, "sites": [["Sr", "2a", 0, 0.2231, 0], ["Ca", "2a", 0.4825, 0.2964, 0.497], ["Ni", "2a", 0.2444, 0.2474, 0.7492], ["W", "2a", 0.7458, 0.2488, 0.2504], ["O", "2a", 0.0674, 0.0519, 0.2906], ["O", "2a", 0.4443, 0.462, 0.2193], ["O", "2a", 0.5091, 0.0318, 0.7074], ["O", "2a", 0.5632, 0.2711, 0.009], ["O", "2a", 0.9023, 0.2364, 0.49], ["O", "2a", 0.9916, 0.4806, 0.7847]], "relaxed_in": "r²SCAN+U (U = 2.4 eV on Ni and 3 eV on W)", "starting_structure": "a calculated one from the Alexandria database"}, "values": {"refractive_index_at_long_wavelengths": 2.13, "electronic_permittivity": 4.54, "refractive_index_at_589_nm": 2.2, "birefringence_at_long_wavelengths": 0.009, "birefringence_at_589_nm": 0.009, "abbe_number": 24, "onset_of_direct_absorption_at_1_per_μm_eV": 4.52, "onset_above_band_gap_eV": 0.09, "onset_of_direct_absorption_at_10_per_μm_eV": 4.62, "direct_absorption_at_589_nm_per_μm": 0, "efficiency_of_an_ideal_solar_cell_0.5_μm_thick_by_direct_absorption_percent": 0.0}, "ground_state": {"method": "r²SCAN+U", "program": "dft", "energy_above_hull_meV_per_atom": 12, "magnetic_order": "antiferromagnetic"}, "notes_on_the_results": {"notes": ["Every transition is moved up by 0.88 eV, which makes the least direct gap 4.44 eV, as in HSE06. That is also its band gap, to within 0.02 eV.", "The transition across r²SCAN+U's least direct gap is weak: its Kane energy 2|p|²/m is 0.01 eV, as a mean over polarisations. Several states lie at each end, and the Kane energy is summed over those at one end. The first transition at that point whose mean Kane energy is 1 eV or more lies 0.97 eV higher.", "The polarisations' onsets lie close together: their spread, from where one reaches 1 per μm to where all do, is 0.04 eV.", "Up to 11 eV, the mean ε₂, smoothed by 0.1 eV, has a peak of 8.4 at 5.7 eV.", "The remaining notes are on the crystal's structure and ground state.", "The ground state's band edges weren't searched for again with spin–orbit coupling, so its gap with that may be too wide."]}, "run_times": {"this_property": ["HSE06 single point with band energies (40 atoms, 12 k-points, bands at 7 k-points, spin-polarised): 2.1 min on 16 vCPUs (AMD EPYC).", "r²SCAN+U single point with independent-particle optics (40 atoms, 80 k-points, 364 bands, k·p interpolation between the k-points, spin-polarised): 5.0 min on 16 vCPUs (AMD EPYC).", "r²SCAN+U single point with independent-particle optics (40 atoms, 80 k-points, 1 k-point for the optics, 145 empty bands, spin-polarised): 2.4 min on 16 vCPUs (AMD EPYC).", "Together these used 2.6 vCPU-hours."]}}